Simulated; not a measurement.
{"material": "amorphous SiO₂/largely crystalline HfO₂ with an oxide layer of 75% Ac and 25% Mg", "family": "dipole layers between amorphous silica and largely crystalline hafnia", "design": {"dopant": "Mg", "codopant": "Ac", "share": 75}, "added_cations_1e14_per_cm2": {"Ac": 5.44, "Mg": 1.81}, "method": "Learned potentials made this structure. NEP89 quenched the two films, and PET-MAD relaxed them, and then, with every mass set to 25 u, melted the middle of the stack at 5000 K, held it at 3200 K for 4.5 ps, cooled it to 1400 K in 9 ps and then to 100 K, and relaxed it. r²SCAN at 500 eV (PAW, Γ point, dipole correction) then relaxed it for up to 12 steps, towards 0.12 eV/Å. Atoms tagged 0 stayed where the potentials put them, and those tagged 2 moved as one body. The undoped stacks' and crystalline oxides' values were calculated beforehand in the DFT code, with the same PAW files. A threshold shift is the vacuum step of a blank, which is the same stack with a layer of HfO₂, less this stack's.", "check_against_measurements": "This method missed its check: for six elements, differences between mean shifts were 0.32 V off, where 0.25 was allowed and predicting no change gives 0.44. That supports a large change's direction, and not its size. The other quantities are unchecked. No measured shift was compared for Ac.", "limits": "There is no silicon channel, gate metal or fixed charge, and the layer was put at the interface by hand. The potentials have no explicit long-range electrostatics. PET-MAD's energies favour large dipoles more than r²SCAN's do, so it probably exaggerates differences between layers. The slab's free faces can set its gap. The melt's height is fixed by an assumed volume for each oxide, which the added thickness mostly repeats.", "note": "This is one small glass. Its step scatters from glass to glass by 0.6 to 1.2 V, depending on the layer, so only the mean of many is a prediction. A state's shares are as the DFT code divides it among the atoms, and another division would give other shares.", "zero_of_the_shifts": "The blank only adds HfO₂ to HfO₂, which should shift nothing, yet its vacuum step lies 0.26 ± 0.05 V from that of the stack with no layer, for an unknown cause. So the zero of these shifts is unsure by about that much, and those from the blank were mostly more negative than the measured ones.", "threshold_shift_of_all_cells_V": {"mean": -0.437, "standard_error": 0.076, "cells": 127, "mean_from_the_stack_with_no_layer": -0.168}, "r2SCAN": {"vacuum_step_hafnia_less_silica_eV": -1.29, "slab_gap_eV": 3.905, "highest_filled_state_shares": {"Si": 0.03, "O": 0.94, "Hf": 0.0, "Mg": 0.0, "Ac": 0.03}, "lowest_empty_state_shares": {"Si": 0.0, "O": 0.4, "Hf": 0.6, "Mg": 0.0, "Ac": 0.0}, "threshold_shift_V": -0.732, "largest_force_left_eV_per_angstrom": 0.086, "dopants": {"Ac": {"effective_coordination_number": 5.63, "oxygen_bond_angstrom": 2.538, "share_of_its_oxygens_on_Si": 0.43, "share_of_its_oxygens_on_Hf": 0.57}, "Mg": {"effective_coordination_number": 4.34, "oxygen_bond_angstrom": 2.053, "share_of_its_oxygens_on_Si": 0.56, "share_of_its_oxygens_on_Hf": 0.56}}, "Si_O_Si_bridges": 42, "oxygens_on_one_Si": 12, "O_O_bonds": 0}, "structure_from_the_learned_potentials": {"cell_angstrom": [10.5, 10.5, 29.0], "elements": "Si O O Si O O Si O O O O O O O O O O O Si Si O Si O O O O Si Si O O Si O O Si Si O Si O Si Si O O O O Si Si O O O O O O O Si Si O O O Si Si Si O O Si O O O Si O O O Si O Hf Hf O Hf O O O Hf O O Hf O O O O O O Hf Hf Hf O O O O Hf O Hf Hf O O Hf Hf O O Hf O Hf Hf O Hf O Hf O Hf O O O O O Hf O O Hf O O O Hf O O O O O O O O O O O Hf O Hf Mg O O Ac O O Ac O Ac O O O Ac O Ac O Ac Mg O", "tags": "1101100101110010011011110110010001000101000001111001001000110110100010101112221221122122211212112222111212211222211211112211221211212112212211121111111111111111111", "positions_angstrom": [[2.593, 9.693, 10.837], [3.204, 6.608, 9.714], [6.627, 9.704, 5.257], [4.608, 1.498, 16.316], [5.406, 8.803, 12.53], [6.718, 4.893, 7.451], [4.509, 2.993, 8.164], [5.866, 2.96, 9.043], [7.6, 8.615, 7.549], [3.582, 0.213, 16.282], [9.282, 5.527, 11.737], [6.547, 8.968, 10.029], [5.556, 5.339, 5.114], [1.045, 4.351, 5.775], [3.792, 9.811, 9.748], [8.348, 3.036, 8.114], [1.243, 9.675, 5.388], [1.341, 2.516, 13.031], [9.618, 6.978, 11.073], [0.204, 8.68, 6.164], [2.708, 8.286, 11.658], [6.165, 9.736, 11.451], [2.664, 0.291, 12.053], [0.685, 6.906, 10.648], [4.457, 6.346, 7.233], [5.219, 5.149, 17.709], [2.274, 6.783, 11.05], [7.862, 9.688, 6.334], [9.864, 2.401, 6.077], [10.066, 3.272, 10.406], [4.021, 10.445, 8.274], [7.293, 3.114, 5.666], [2.915, 6.08, 5.141], [0.606, 2.406, 9.506], [3.371, 5.82, 8.296], [4.822, 3.277, 6.585], [7.117, 3.914, 8.695], [9.022, 9.702, 9.54], [1.555, 5.878, 6.03], [8.858, 4.071, 11.149], [3.652, 4.265, 8.714], [3.831, 10.454, 5.153], [1.917, 5.953, 7.611], [3.85, 1.557, 8.363], [6.113, 4.17, 6.112], [2.428, 1.946, 11.986], [7.631, 4.436, 10.132], [7.644, 10.141, 12.081], [5.526, 0.704, 11.381], [1.891, 1.73, 6.006], [5.171, 9.845, 7.292], [1.908, 2.174, 10.452], [8.015, 0.734, 6.822], [0.844, 2.901, 6.511], [8.77, 9.427, 12.954], [9.223, 9.119, 5.656], [2.683, 10.059, 7.438], [0.941, 3.118, 8.124], [0.034, 9.924, 9.034], [7.885, 8.601, 9.182], [2.395, 0.167, 5.951], [2.57, 5.795, 12.252], [8.225, 9.207, 14.497], [8.362, 2.306, 6.643], [1.143, 9.633, 10.164], [4.749, 7.971, 5.234], [0.517, 7.113, 5.773], [4.431, 6.442, 5.619], [8.604, 7.241, 9.805], [0.293, 8.938, 7.772], [0.061, 1.018, 8.886], [5.069, 9.499, 5.693], [1.072, 7.324, 18.144], [9.083, 0.557, 18.728], [1.896, 0.224, 17.422], [3.762, 9.024, 22.067], [4.88, 7.276, 22.356], [6.244, 0.273, 23.828], [2.514, 6.99, 15.388], [3.761, 5.529, 22.067], [4.877, 0.274, 22.353], [8.332, 9.36, 19.468], [5.74, 9.261, 17.895], [7.543, 9.018, 23.456], [3.762, 2.027, 22.065], [7.598, 7.131, 18.352], [9.012, 5.522, 22.067], [6.289, 2.019, 21.869], [8.687, 0.268, 23.878], [1.023, 10.205, 15.697], [9.773, 3.558, 16.633], [2.294, 9.023, 23.46], [1.157, 5.556, 19.574], [3.438, 3.776, 23.879], [8.379, 10.344, 16.924], [2.395, 3.943, 19.81], [8.687, 3.767, 23.877], [4.877, 3.777, 22.353], [8.692, 7.27, 23.884], [7.54, 2.018, 23.454], [3.74, 3.746, 18.159], [5.772, 0.994, 15.287], [5.177, 1.925, 17.821], [2.292, 2.025, 23.455], [5.922, 1.824, 19.694], [0.996, 3.775, 23.829], [9.014, 9.018, 22.067], [1.427, 8.636, 19.848], [0.51, 4.555, 15.394], [10.131, 7.27, 22.359], [10.127, 3.77, 22.354], [1.043, 9.013, 21.876], [7.542, 5.519, 23.456], [0.008, 0.557, 20.241], [6.391, 8.874, 19.671], [3.444, 7.277, 23.886], [1.038, 2.372, 19.808], [5.49, 4.524, 14.11], [7.787, 2.014, 19.214], [2.485, 1.879, 18.411], [6.29, 9.016, 21.872], [6.25, 7.27, 23.83], [9.645, 0.037, 15.359], [10.426, 1.98, 17.929], [6.246, 3.773, 23.828], [2.292, 5.525, 23.459], [2.518, 7.053, 20.1], [1.039, 2.018, 21.871], [9.712, 7.362, 16.297], [0.913, 6.276, 16.391], [6.29, 5.52, 21.871], [2.789, 9.485, 18.677], [1.04, 5.519, 21.874], [10.314, 3.87, 20.242], [10.36, 5.076, 17.95], [3.438, 0.276, 23.878], [9.011, 2.018, 22.064], [5.249, 0.08, 20.25], [1.0, 7.27, 23.834], [0.996, 0.275, 23.829], [0.175, 9.63, 18.226], [9.439, 7.898, 18.21], [5.375, 7.215, 20.047], [10.128, 0.269, 22.354], [9.973, 2.154, 13.235], [5.439, 7.912, 15.55], [5.058, 3.605, 19.987], [7.028, 5.168, 19.4], [9.514, 2.023, 15.19], [3.758, 2.893, 16.094], [6.104, 2.239, 13.006], [9.865, 0.112, 13.261], [4.04, 7.383, 17.796], [10.213, 7.269, 20.144], [7.996, 4.299, 16.639], [2.488, 5.236, 17.625], [2.97, 4.407, 14.098], [8.429, 3.124, 12.396], [6.824, 5.899, 15.328], [3.785, 2.696, 12.457], [3.708, 8.797, 14.109], [6.594, 9.608, 16.117], [9.36, 8.086, 12.256]]}, "structure_after_r2SCAN": {"cell_angstrom": [10.5, 10.5, 29.0], "elements": "Si O O Si O O Si O O O O O O O O O O O Si Si O Si O O O O Si Si O O Si O O Si Si O Si O Si Si O O O O Si Si O O O O O O O Si Si O O O Si Si Si O O Si O O O Si O O O Si O Hf Hf O Hf O O O Hf O O Hf O O O O O O Hf Hf Hf O O O O Hf O Hf Hf O O Hf Hf O O Hf O Hf Hf O Hf O Hf O Hf O O O O O Hf O O Hf O O O Hf O O O O O O O O O O O Hf O Hf Mg O O Ac O O Ac O Ac O O O Ac O Ac O Ac Mg O", "tags": "1101100101110010011011110110010001000101000001111001001000110110100010101112221221122122211212112222111212211222211211112211221211212112212211121111111111111111111", "positions_angstrom": [[2.607, 9.587, 10.801], [3.281, 6.635, 9.678], [6.627, 9.704, 5.257], [4.96, 1.211, 16.005], [5.292, 8.908, 12.305], [6.718, 4.893, 7.451], [4.509, 2.993, 8.164], [5.868, 2.968, 9.026], [7.6, 8.615, 7.549], [3.902, -0.052, 15.972], [9.368, 5.474, 11.653], [6.603, 8.695, 9.986], [5.556, 5.339, 5.114], [1.045, 4.351, 5.775], [3.775, 9.7, 9.688], [8.348, 3.036, 8.114], [1.243, 9.675, 5.388], [1.488, 2.386, 12.944], [9.692, 6.874, 10.894], [0.204, 8.68, 6.164], [2.644, 8.183, 11.625], [6.179, 9.686, 11.226], [2.756, 0.184, 11.993], [0.743, 6.798, 10.462], [4.457, 6.346, 7.233], [5.583, 4.848, 17.382], [2.296, 6.691, 10.977], [7.862, 9.688, 6.334], [9.864, 2.401, 6.077], [10.114, 3.216, 10.366], [4.021, 10.445, 8.274], [7.293, 3.114, 5.666], [2.915, 6.08, 5.141], [0.617, 2.332, 9.464], [3.371, 5.82, 8.296], [4.822, 3.277, 6.585], [7.117, 3.914, 8.695], [9.028, 9.605, 9.561], [1.555, 5.878, 6.03], [8.925, 4.011, 11.122], [3.652, 4.265, 8.714], [3.831, 10.454, 5.153], [1.917, 5.953, 7.611], [3.85, 1.557, 8.363], [6.113, 4.17, 6.112], [2.525, 1.824, 11.86], [7.649, 4.362, 10.157], [7.61, 10.06, 12.011], [5.714, 0.664, 10.861], [1.891, 1.73, 6.006], [5.171, 9.845, 7.292], [1.923, 2.017, 10.353], [8.015, 0.734, 6.822], [0.844, 2.901, 6.511], [8.826, 9.34, 12.742], [9.223, 9.119, 5.656], [2.683, 10.059, 7.438], [0.941, 3.118, 8.124], [0.024, 9.893, 9.046], [7.944, 8.473, 9.135], [2.395, 0.167, 5.951], [2.574, 5.635, 12.105], [8.434, 9.0, 14.295], [8.362, 2.306, 6.643], [1.14, 9.622, 10.16], [4.749, 7.971, 5.234], [0.517, 7.113, 5.773], [4.431, 6.442, 5.619], [8.707, 7.086, 9.598], [0.293, 8.938, 7.772], [0.002, 0.98, 8.83], [5.069, 9.499, 5.693], [1.436, 7.018, 17.816], [9.509, 0.233, 18.46], [2.209, -0.029, 17.097], [4.253, 8.638, 21.739], [5.37, 6.889, 22.028], [6.735, -0.114, 23.5], [2.754, 6.654, 15.128], [4.251, 5.143, 21.74], [5.368, -0.112, 22.025], [8.759, 9.07, 19.216], [6.13, 8.951, 17.606], [8.034, 8.632, 23.129], [4.253, 1.64, 21.738], [7.953, 6.876, 18.131], [9.503, 5.135, 21.74], [6.779, 1.632, 21.542], [9.178, -0.118, 23.551], [1.366, 9.923, 15.332], [10.072, 3.242, 16.47], [2.785, 8.636, 23.133], [1.583, 5.217, 19.245], [3.929, 3.39, 23.552], [8.745, 10.052, 16.692], [2.843, 3.612, 19.516], [9.178, 3.381, 23.55], [5.368, 3.391, 22.026], [9.183, 6.884, 23.557], [8.03, 1.632, 23.126], [4.152, 3.432, 17.845], [6.089, 0.716, 14.954], [5.582, 1.602, 17.489], [2.782, 1.638, 23.128], [6.344, 1.446, 19.337], [1.486, 3.389, 23.502], [9.505, 8.632, 21.739], [1.794, 8.331, 19.494], [0.709, 4.232, 15.171], [10.622, 6.884, 22.031], [10.618, 3.384, 22.026], [1.534, 8.627, 21.549], [8.033, 5.133, 23.129], [0.537, 0.133, 19.914], [6.826, 8.476, 19.331], [3.934, 6.891, 23.559], [1.542, 2.015, 19.51], [5.721, 4.274, 13.866], [8.214, 1.703, 18.901], [2.956, 1.55, 18.11], [6.781, 8.63, 21.545], [6.741, 6.884, 23.502], [9.95, -0.237, 15.101], [10.918, 1.618, 17.645], [6.736, 3.387, 23.5], [2.782, 5.139, 23.132], [2.898, 6.747, 19.753], [1.529, 1.632, 21.544], [9.982, 7.05, 16.006], [1.172, 5.961, 16.112], [6.78, 5.134, 21.544], [3.116, 9.209, 18.319], [1.531, 5.132, 21.546], [10.778, 3.474, 19.922], [10.656, 4.818, 17.732], [3.929, -0.11, 23.55], [9.502, 1.631, 21.736], [5.709, -0.284, 19.946], [1.491, 6.883, 23.507], [1.487, -0.112, 23.501], [0.527, 9.302, 17.846], [9.802, 7.592, 17.924], [5.757, 6.868, 19.77], [10.619, -0.117, 22.027], [10.123, 2.047, 13.132], [5.688, 7.626, 15.283], [5.512, 3.225, 19.682], [7.476, 4.785, 19.043], [9.779, 1.738, 15.057], [4.105, 2.602, 15.808], [6.243, 2.091, 12.704], [9.955, -0.002, 13.004], [4.37, 7.076, 17.48], [10.627, 6.93, 19.841], [8.303, 3.986, 16.556], [2.803, 4.871, 17.332], [3.212, 4.227, 13.903], [8.571, 3.073, 12.388], [7.1, 5.605, 15.127], [3.911, 2.569, 12.182], [3.756, 8.66, 13.996], [6.896, 9.301, 15.782], [9.405, 8.029, 11.997]]}, "run_times": ["melt and quench of 2 cells with the learned potential PET-MAD, 64 runs (163 atoms): 2,132 to 4,833 s each on 4 vCPUs (AMD EPYC, Intel Xeon).", "r²SCAN relaxation, 127 runs (163 atoms): 269 to 2,180 s each on 16 vCPUs (AMD EPYC, Intel Xeon).", "HSE06 single point, 4 runs (163 atoms): 701 to 1,604 s each on 16 vCPUs (AMD EPYC, Intel Xeon)."]}